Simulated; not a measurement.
{"formula": "Pd9PtSn2", "space_group": "P4/mmm", "property": "Bader charges", "method": {"name": "r²SCAN, with Bader's analysis of the density", "program": "our DFT code", "known_error": "In our tests on over 100 crystals, our DFT code's and VASP's mean charges of an element differed by 0.01 e in the median, and by about 0.3 e at most, in perchlorates, where our DFT code's match a calculation with all the electrons."}, "notes": ["Sites are numbered by element in the order of the structure's list, and are given only where an element's atoms differ by 0.05 e or more.", "A Bader charge is not an oxidation state: in a salt it's usually smaller, and in an alloy it also counts how the atoms share the space.", "Our own script averages the atoms' charges, and gives any maximum of the density on a bond between two like atoms of a non-metal or metalloid to those atoms.", "Electrons between the atoms, as in an electride, count as an atom's unless the density has a maximum there.", "The values leave out spin–orbit coupling."], "values": {"mean_charges_e": {"Pd": -0.17, "Pt": -0.26, "Sn": 0.9}, "charges_of_unlike_sites_e": {"Pd1": 0.02, "Pd2": -0.28, "Pd3": -0.26, "Pd4": -0.12}, "mean_basin_volumes_Å3": {"Pd": 15.6, "Pt": 17.5, "Sn": 15.2}}, "structure": {"cell": {"a": 3.996, "c": 11.764}, "sites": [["Pd", "1a", 0, 0, 0], ["Pd", "2e", 0, 0.5, 0.5], ["Pd", "2g", 0, 0, 0.3314], ["Pd", "4i", 0, 0.5, 0.1651], ["Pt", "1c", 0.5, 0.5, 0], ["Sn", "2h", 0.5, 0.5, 0.3291]], "relaxed_in": "r²SCAN", "starting_structure": "a calculated one from the Alexandria database"}, "ground_state": {"method": "r²SCAN", "program": "our DFT code", "energy_above_hull_meV_per_atom": 23, "magnetic_order": "none"}, "run_times": {"this_property": ["Our DFT code, r²SCAN single point with Bader charges (12 atoms, 486 k-points): 38 s on 4 vCPUs (AMD EPYC)."]}}